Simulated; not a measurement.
{"property": "binding energies and charge levels of a defect pair", "host": "zinc-blende GaP", "formula": "GaP", "space_group": "F-43m", "defect": "Cd on a site of Ga next to Si on a site of Ga", "symbol": "Cd_Ga–Si_Ga", "method": "The defects' values and the gaps are calculated by DFT, and not measured. The main ones are the hybrid HSE06's, with r²SCAN's beside them where those were obtained. The program is the DFT code, a plane-wave PAW code, at 420 eV, with one mean-value k-point in each supercell. In every functional the cell is held at r²SCAN's lattice, and the host's sites and the distances between them are r²SCAN's. At each charge r²SCAN relaxed many starts in the small cell (sites, bonds made or broken, spins and random moves), and the best of those in the main cell. HSE06 then relaxed the best few at the charges that might be stable, with further starts where a carrier might settle on one atom. In the main cell the lowest states' energies add r²SCAN's change from that k-point to a 2×2×2 mesh. Charged cells have Kumagai and Oba's correction (Phys. Rev. B 89, 195205), by our own code, with the static permittivity. Band edges are the perfect crystal's in the same functional, a hybrid's from a coarse mesh plus r²SCAN's change to a fine one, and they aren't shifted to the measured gap. As a check of the size, r²SCAN's lowest structures were relaxed again in the large cell. There is no spin–orbit coupling, dispersion term or vibrational energy. Each run's spin is collinear and fixed. Open shells with no net spin were tried only on dangling bonds in a covalent crystal, or where some moments had turned over by themselves. Holes on separate anions were mostly tried only with parallel spins, so their net spin is undecided.", "known_error": "Against 60 measured levels of pairs, most of them in Si and none a deep one in an oxide, this method's HSE06 missed by 0.09 eV on average and by at most 0.42, so close levels or spins may be in the wrong order, and 14 of the 60 came out metastable or at or beyond a band's edge. Against 18 measured binding energies HSE06 missed by 0.21 eV on average and by at most 0.74, nearly always binding too strongly. Other functionals' values weren't checked against measurements. Levels in wide-gap oxides and nitrides are probably less sure, since they move with the share of exact exchange. The large cell moved about 95% of r²SCAN's levels and bindings by 0.09 eV or less, though it tends to move a layered host's further. Searching 61 defects again, with three times the random moves, found a lower state in HSE06 for 5 of them, by 0.2 to 0.5 eV, and at 7 of 183 stable charges.", "definitions": "The two parts are nearest neighbours of their kinds of site, and an interstitial lies beside its partner or on an atom beside it. A binding energy is the separate parts' energy less the pair's, so it's positive where they attract. At a fixed charge the parts share it in the cheapest way that their counted states allow, which may leave a hole (h⁺) or an electron (e⁻) to the crystal. At a given Fermi level each has its own stable charge, and electrons come and go at that level. A neutral defect is the lowest of its neutral state and its charged ones with their carriers given to the crystal, at the band's edge or self-trapped. Each charge has the lowest sites, shape and spin that were found for it, so a level may join states on unlike sites. Levels are thermodynamic. Stable charges, structures and unlabelled values are HSE06's. A level at or just beyond an edge is of a localised state, and may lie inside the real gap, above all where HSE06's is too narrow. Another functional's values are for the same charges, from its own valence band, and may lie outside its own gap. They're left out where no such state was obtained in it, or its lowest isn't counted. A state isn't counted if a carrier has over 30% of its weight spread on the far half of the atoms, so shallow, hydrogen-like levels are missing, and such a donor or acceptor shows as charged across the gap. Nor is one in which the host breaks down at an extreme charge, by joining its anions with more holes than the parts bring or by further atoms leaving their sites, though most that have a milder charge's shape do count, as do most pairs with v_O at +2. Such states weren't searched in full. A state's energy is its cell's less the perfect cell's, with its electrons exchanged at the valence band's top and no reservoir for its atoms. Its nearest atoms are in Å from its middle. An atom's moment is the spin in its share of the cell, which can be a neighbour's dangling bond's. A small v is a vacancy.", "notes_with_values_in_HSE06_unless_they_name_another_method": [], "band_gap_eV": {"HSE06": 2.24, "r2SCAN": 1.84}, "binding_energies": {"at_fixed_charge": [{"reaction": "Cd_Ga(-1) + Si_Ga(+1) → Cd_Ga–Si_Ga(0)", "binding_eV": {"HSE06": 0.39, "r2SCAN": 0.39, "r2SCAN_in_the_large_cell": 0.38}}], "by_fermi_level_in_HSE06": [{"fermi_level": "the valence band's top", "reaction": "Cd_Ga(-1) + Si_Ga(+1) → Cd_Ga–Si_Ga(0)", "binding_eV": {"HSE06": 0.39}}, {"fermi_level": "mid-gap", "reaction": "Cd_Ga(-1) + Si_Ga(+1) → Cd_Ga–Si_Ga(0)", "binding_eV": {"HSE06": 0.39}}, {"fermi_level": "the conduction band's bottom", "reaction": "Cd_Ga(-1) + Si_Ga(+1) → Cd_Ga–Si_Ga(0)", "binding_eV": {"HSE06": 0.39}}], "between_neutral_defects_in_HSE06": {"binding_eV": {"HSE06": 2.63}, "with_their_carriers_in_the_crystal": ["Cd_Ga(-1)", "Si_Ga(+1)"]}, "further_apart_in_r2SCAN": {"charge": 0, "about": "Some pairings beyond nearest neighbours, on the nearest pair's kinds of site, each relaxed once at its spin, with no search. A negative energy means that it's bound more strongly.", "pairings": [{"sites_apart_Å": 5.45, "energy_above_the_nearest_pair_eV": {"r2SCAN": 0.15}}]}}, "stable_charges_in_HSE06": [0], "charge_transition_levels": [], "parts_alone": {"Cd_Ga": {"stable_charges_in_HSE06": [-1], "charge_transition_levels": []}, "Si_Ga": {"stable_charges_in_HSE06": [1], "charge_transition_levels": []}}, "states": [{"method": "HSE06, with r²SCAN's change to the finer mesh in its energy", "charge": 0, "stable_for_fermi_levels_eV": [0.0, 2.24], "net_spin_μB": 0, "structure": "One Si lies on a 4-fold site of Ga, with 4 P at 2.24 to 2.29 Å. One Cd lies on a 4-fold site of Ga, with 4 P at 2.49 to 2.53 Å. Those two atoms are 3.88 Å apart.", "energy_eV": {"HSE06": -1325.91}, "of_which_Kumagai_Oba_correction_eV": 0, "nearest_atoms": ["Si 1.37 -1.37 -0.02", "Cd -1.37 1.37 0.02", "P 0.12 -0.12 -1.37", "P 2.70 -2.70 -1.31", "P 0.04 -2.66 1.32", "P 2.66 -0.04 1.32", "P 0.06 2.82 1.44", "P -2.82 -0.06 1.44", "P -2.80 2.80 -1.43"]}], "search": {"charges_tried": [-2, -1, 0, 1, 2], "r2SCAN_relaxations_in_the_small_cell": 199, "r2SCAN_relaxations_in_the_main_cell": 11, "HSE06_relaxations": 2}, "host_crystal": {"lattice": "relaxed in r²SCAN", "primitive_cell_Å": ["2.7255 -2.7255 0.0000", "-2.7255 0.0000 -2.7255", "2.7255 2.7255 0.0000"], "atoms_Å": ["Ga 0.0000 0.0000 0.0000", "P 1.3628 -1.3628 -1.3627"], "static_permittivity_in_r2SCAN_xx_yy_zz": [11.4, 11.4, 11.4], "supercells": {"small": {"atoms": 64, "nearest_image_Å": 10.9}, "main": {"atoms": 216, "nearest_image_Å": 16.4, "matrix": [[-3, -6, -3], [-3, 0, 3], [-3, 0, -3]], "k_point": [0.23, -0.23, -0.25]}, "large": {"atoms": 512, "nearest_image_Å": 21.8}}}, "run_times": ["search of many r²SCAN relaxations, four at a time, in the small cell, 9 runs (64 atoms): 541 to 1,621 s each on 16 vCPUs (AMD EPYC, Intel Xeon).", "r²SCAN relaxation, in the main cell, 13 runs: 4 to 15 s each on one H100.", "HSE06 band edges, in the primitive cell (2 atoms): 6 s on 32 vCPUs (AMD EPYC).", "r²SCAN band edges, in the primitive cell, 2 runs (2 atoms): 5 to 24 s each on 32 vCPUs (AMD EPYC).", "HSE06 relaxation, in the main cell, 3 runs: 10 to 26 s each on one H100.", "r²SCAN single point, in the main cell on 2×2×2 k-points, 8 runs: 7 to 14 s each on one H100.", "r²SCAN single point, in the main cell, 2 runs: 4 to 6 s each on one H100.", "r²SCAN relaxation, in the large cell, 3 runs: 11 to 28 s each on one H100."]}